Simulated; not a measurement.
{"formula": "Rb6OBr3", "space_group": "R-3c", "property": "magnetic ground state among collinear orders", "method": {"name": "r²SCAN+rVV10", "program": "dft", "known_error": "On insulators without a U in our tests, it told rightly whether a magnet has a net moment or is an antiferromagnet in 124 of 135, missed measured ordered moments by 0.4 μB on average, and gave an order to 9 of 22 that really have none. Its competing phases and elements may have used any of our builds. Put on one zero, their energies agreed within 0.13 meV per atom in nine of ten, but about one magnetic run in fifty ended in another state."}, "notes": ["The moments are spins alone, and a site's is that within a sphere whose radius is about 0.4 of its atom's shortest bond."], "caution": "Some of these results are doubtful; see the notes after them.", "structure": {"cell": {"a": 13.031, "c": 15.804}, "sites": [["Rb", "36f", 0.0264, 0.18, 0.3992], ["O", "6b", 0, 0, 0], ["Br", "18e", 0.3764, 0, 0.25]], "relaxed_in": "r²SCAN+rVV10", "starting_structure": "a calculated one from the Alexandria database"}, "values": {"magnetic_order": "antiferromagnetic", "kind_of_order_is_decided_in_this_method": true, "net_moment_μB_per_formula_unit": 0.0, "site_moments_μB": {"Rb": [0.01, -0.01]}, "list_of_orders": [{"order": "the ground state's order (spins opposed in all of the Rb–Rb pairs at 3.87 Å, all at 5.42 Å, none at 6.49 Å and all at 6.69 Å)", "energy_meV_per_magnetic_atom": -4.1}, {"order": "spins opposed in half of the Rb–Rb pairs at 3.87 Å, half at 5.42 Å, all at 6.49 Å and half at 6.69 Å", "energy_meV_per_magnetic_atom": -3.7}, {"order": "spins opposed in 1/4 of the Br–Rb pairs at 3.48 Å, none at 3.62 Å, half of the Rb–Rb pairs at 3.87 Å, half at 5.42 Å, 1/3 at 6.49 Å and half at 6.69 Å", "energy_meV_per_magnetic_atom": -2.9}, {"order": "parallel spins", "energy_meV_per_magnetic_atom": 0}]}, "ground_state": {"method": "r²SCAN+rVV10", "program": "dft", "energy_above_hull_meV_per_atom": 12}, "notes_on_the_results": {"notes": ["By their coarse meshes of k-points, the list's energies can be several meV off.", "Spins are parallel out to 3.80 Å, and opposed in all of the Rb–Rb pairs at 3.87 Å and in none at 4.09 Å. Each spin is spread over several atoms or lies between them. The spin density's absolute value adds up to 0.89 μB per formula unit, and the moments within atomic spheres, without their signs, to 0.06. The state that counts as parallel spins has a net moment of 0.98 μB per formula unit.", "This is the lowest state found from 15 collinear starts. The list's distances and energies, per Rb, are from rougher runs with fewer k-points, on the structure relaxed from parallel spins. With the full k-points, and relaxed only where that promised a gain, this state lies 4.4 meV per Rb below parallel spins. Relaxing this order promised next to no gain, so its structure is the one to which the parallel start relaxed. Most of the moment lies outside the spheres of the atoms that count as magnetic, so these energies aren't couplings between those atoms' spins. The list leaves out the starts that lost their opposed spins, or that were compared only on other k-points, and some higher states. In the list, the state at 0 is a metal."]}}